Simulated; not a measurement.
{"formula": "HfCu4Al8", "space_group": "I4/mmm", "property": "Bader charges", "method": {"name": "r²SCAN, with Bader's analysis of the density", "program": "our DFT code", "known_error": "In our tests on over 100 crystals, our DFT code's and VASP's mean charges of an element differed by 0.01 e in the median, and by about 0.3 e at most, in perchlorates, where our DFT code's match a calculation with all the electrons."}, "notes": ["Sites are numbered by element in the order of the structure's list, and are given only where an element's atoms differ by 0.05 e or more.", "A Bader charge is not an oxidation state: in a salt it's usually smaller, and in an alloy it also counts how the atoms share the space.", "Our own script averages the atoms' charges, and gives any maximum of the density on a bond between two like atoms of a non-metal or metalloid to those atoms.", "Electrons between the atoms, as in an electride, count as an atom's unless the density has a maximum there.", "The values leave out spin–orbit coupling."], "values": {"mean_charges_e": {"Hf": 1.2, "Cu": -1.71, "Al": 0.7}, "charges_of_unlike_sites_e": {"Al1": 0.6, "Al2": 0.81}, "mean_basin_volumes_Å3": {"Hf": 16.8, "Cu": 18.6, "Al": 12.0}}, "structure": {"cell": {"a": 8.637, "c": 5.016}, "sites": [["Hf", "2a", 0, 0, 0], ["Cu", "8f", 0.25, 0.25, 0.25], ["Al", "8i", 0.3454, 0, 0], ["Al", "8j", 0.2853, 0.5, 0]], "relaxed_in": "r²SCAN", "starting_structure": "a calculated one, made by putting other elements into a structure from the Materials Project or the Crystallography Open Database and relaxing it with the learned potential PET-OMat"}, "ground_state": {"method": "r²SCAN", "program": "our DFT code", "energy_above_hull_meV_per_atom": 48, "magnetic_order": "none"}, "run_times": {"this_property": ["Our DFT code, r²SCAN single point with Bader charges (13 atoms, 500 k-points): 57 s on 4 vCPUs (AMD EPYC)."]}}